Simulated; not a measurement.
{"formula": "Zr2CuAuGa2", "space_group": "P3m1", "property": "plasma frequency and Fermi velocity", "method": {"name": "r²SCAN", "program": "The DFT code and BoltzTraP2 26.3.1", "known_error": "In our tests on 28 metals, its plasma frequencies missed the measured ones by 13% in the median and were mostly too high, most of all in the magnets Fe and FeSn, at 1.7 and 2.6 times the measured."}, "notes": ["BoltzTraP2 interpolated the bands from 238 irreducible k-points. The sums over the Fermi surface are at 300 K, without spin–orbit coupling. The plasma frequency is Drude's, unscreened. All electrons are taken to have one mean free path λ, which isn't calculated. Correlations that make electrons heavier are left out."], "values": {"plasma_frequency_eV": 2.33, "rms_fermi_velocity_1e5_m_per_s": 3.53, "resistivity_times_mean_free_path_1e-16_ohm_m2": 37.9, "lowest_plasma_frequency_eV": 1.86, "highest_plasma_frequency_eV": 2.53, "resistivity_times_mean_free_path_along_best_axis_1e-16_ohm_m2": 35.0, "resistivity_times_mean_free_path_along_worst_axis_1e-16_ohm_m2": 45.5}, "structure": {"cell": {"a": 4.269, "c": 6.684}, "sites": [["Zr", "1a", 0, 0, 0], ["Zr", "1a", 0, 0, 0.4867], ["Cu", "1b", "1/3", "2/3", 0.2049], ["Au", "1b", "1/3", "2/3", 0.79], ["Ga", "1c", "2/3", "1/3", 0.2677], ["Ga", "1c", "2/3", "1/3", 0.7027]], "relaxed_in": "r²SCAN", "starting_structure": "a calculated one from the Open Quantum Materials Database"}, "ground_state": {"method": "r²SCAN", "program": "dft", "energy_above_hull_meV_per_atom": 7, "magnetic_order": "none"}, "notes_on_the_results": {"notes": ["The plasma frequency is 2.53 eV in the ab plane and 1.86 along c, with a root mean square of 2.33. On their own k-mesh, these sums have 0.29 states per eV and atom at the Fermi level.", "The resistivity times λ is 35.0 × 10⁻¹⁶ Ω m² in the ab plane and 45.5 along c, with a harmonic mean of 37.9."]}, "run_times": {"this_property": ["r²SCAN single point with band energies, 2 runs (6 atoms, 450 k-points): 26 s (bands at 94 k-points) and 43 s (bands at 238 k-points) on 4 vCPUs (Intel Xeon).", "r²SCAN single point with band energies (6 atoms, 450 k-points, bands at 320 k-points): 14 s on 16 vCPUs (AMD EPYC).", "BoltzTraP2, band interpolation and Boltzmann transport, 2 runs (6 atoms, 3 bands): 3 s (94 irreducible k-points) and 3 s (238 irreducible k-points) on 4 vCPUs (Intel Xeon).", "Together these used 8.7 vCPU-minutes."]}}